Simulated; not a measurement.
{"formula": "Pu(IO3)4", "space_group": "P4_2/n", "property": "surface energy and band edges", "of": {"face": "(1 1 0)", "termination": "O, with I2O2 at 1.77 Å beneath it as cut"}, "method": {"name": "r²SCAN+rVV10 on a slab, with HSE06 for the band edges that are marked so", "program": "dft", "known_error": "Magnets with a gap are untested, and on ten faces of other crystals ionisation energies were on average 0.8 eV too low in r²SCAN and 0.4 eV off in HSE06, and up to 1.7 and 1.1 too low."}, "notes": ["The slab was started in the crystal's magnetic order, and no other was tried at the face.", "Its f electrons can settle in other orbitals than the crystal's, which isn't checked directly. In our tests that moved a metal's surface energy by about 0.1 J/m², and made an oxide's far too high.", "Layers, chains or molecules can stay where the learned potential left them, with forces under the limit, so the outer atoms' moves are unsure.", "The moments are sizes, for each element's outermost atoms, however deep those lie. Each is within a sphere whose radius is about 0.4 of its atom's shortest bond, so a change in that bond at the face changes the value by that alone.", "The cut isn't flat, but goes round some atoms.", "The cut breaks no bond between nearest neighbours.", "The slab's atoms weren't shaken in DFT, so any distortion that orders the orbitals at the face may have been missed. In our tests with a U on six faces whose ions have a choice of orbitals, shaking lowered two surface energies, by 12 and 23%.", "The slab is bare and stoichiometric. A learned potential (PET-OMat) chose its cut and starting positions, from which r²SCAN+rVV10 relaxed it, with its middle held. A reconstruction may have been missed.", "The remaining notes are on the crystal's structure and ground state.", "A partly filled 5f shell has several states in r²SCAN, and a calculation can end in one that is up to 0.1 eV per atom above the lowest, with another gap and another ranking of the magnetic orders.", "r²SCAN puts the filled 5f levels of plutonium too high and the empty ones too low, so the real gap may be much wider than r²SCAN's, as it was by 1.5 to 2 eV in our tests of three dioxides.", "r²SCAN+rVV10 can choose the wrong magnetic order, or give one to a crystal that really has none."], "caution": "Some of these results are doubtful; see the notes after them.", "structure": {"origin_choice": 2, "cell": {"a": 9.728, "c": 5.311}, "sites": [["Pu", "2a", 0.25, 0.25, 0.25], ["I", "8g", 0.0285, 0.7494, 0.2206], ["O", "8g", 0.0581, 0.3353, 0.0415], ["O", "8g", 0.0918, 0.3266, 0.5503], ["O", "8g", 0.1256, 0.8355, 0.7536]], "relaxed_in": "r²SCAN+rVV10", "starting_structure": "a measured one from the Crystallography Open Database", "slab": {"atoms": 102, "thickness_A": 20.6, "surface_cell": {"a": 5.31, "b": 13.76, "gamma": 90.0}}}, "values": {"surface_energy_J_per_m2": 0.43, "ionisation_energy_eV": 7.68, "electron_affinity_eV": 6.25, "ionisation_energy_hse06_eV": 8.97, "electron_affinity_hse06_eV": 5.71, "gap_at_face_eV": 1.43, "tensile_surface_stress_averaged_over_directions_N_per_m": 0.1, "outer_atoms_move_out_from_slab_middle_A": {"O": 0.06}, "moment_within_spheres_of_topmost_atoms_μB": {"Pu": 3.59}, "their_moment_within_spheres_in_the_crystal_μB": {"Pu": 3.64}}, "ground_state": {"method": "r²SCAN+rVV10", "program": "dft", "energy_above_hull_meV_per_atom": 0, "magnetic_order": "ferromagnetic", "kind_of_order_is_decided_in_this_method": false}, "notes_on_the_results": {"notes": ["Relaxed in a learned potential, the crystal itself gains a little by distorting, which may have lowered this surface energy by up to 0.02 J/m².", "The values leave out spin–orbit coupling, which takes the crystal's gap from 1.43 to 1.35 eV, and can move both band edges.", "The remaining notes are on the crystal's structure and ground state.", "The ground state's moments on plutonium are the spins alone, without the orbital moments that spin–orbit coupling brings. The real moments on plutonium, and their order, may be quite different, or they may vanish.", "The magnetic order is undecided, since the lowest states are too close to rank with confidence."]}, "run_times": {"this_property": ["The learned potential PET-OMat, first guess at the structure, which DFT may not use (34 atoms): 17 s on 4 vCPUs (AMD EPYC).", "The learned potential PET-OMat, screening and relaxations of candidate slabs, 5 runs: from 10 s (at most 96 atoms) to 20 min (at most 200 atoms, 10 faces) on 16 vCPUs, summing to 33 min.", "r²SCAN+rVV10 relaxation in a fixed cell, 5 runs (spin-polarised, cell with vacuum): from 20 min (68 atoms, 8 k-points, 7 steps) to 78 min (102 atoms, 8 k-points, 9 steps) on 16 vCPUs, summing to 3.8 h.", "r²SCAN+rVV10 relaxation in a fixed cell (170 atoms, 4 k-points, spin-polarised, cell with vacuum, 11 steps): 2.9 h on 32 vCPUs (Intel Xeon).", "r²SCAN+rVV10 single point, 7 runs (spin-polarised): from 42 s (34 atoms, 36 k-points) to 31 min (102 atoms, 4 k-points, cell with vacuum) on 16 vCPUs, summing to 74 min.", "r²SCAN+rVV10 single point, 3 runs (spin-polarised, cell with vacuum): from 15 min (68 atoms, 12 k-points) to 41 min (102 atoms, 8 k-points) on 32 vCPUs (Intel Xeon), summing to 92 min.", "r²SCAN+rVV10 single point with band energies, 2 runs (spin-polarised, cell with vacuum): 28 min (102 atoms, 8 k-points, bands at 18 k-points) and 71 min (170 atoms, 4 k-points, bands at 14 k-points) on 32 vCPUs.", "r²SCAN+rVV10 single point with band energies, 2 runs (spin-polarised): 37 s (34 atoms, 16 k-points, bands at 1 k-point) and 47 min (102 atoms, 12 k-points, bands at 22 k-points, cell with vacuum) on 16 vCPUs.", "HSE06 single point, 2 runs (spin-polarised): 5.3 min (34 atoms, 16 k-points) and 7.1 h (68 atoms, 3 k-points, cell with vacuum) on 16 vCPUs.", "HSE06 single point (34 atoms, 16 k-points, spin-polarised): 3.8 min on 32 vCPUs (AMD EPYC).", "PBEsol+U single point, 2 runs (34 atoms, 8 k-points, spin-polarised): 24 to 56 s each on 4 vCPUs (AMD EPYC).", "PBEsol+U search for the lowest filling of the orbitals (34 atoms, 8 k-points, spin-polarised, light settings): 3.7 min on 4 vCPUs (AMD EPYC).", "Together these used 413 vCPU-hours.", "These runs were for 3 cuts of its faces together."]}}